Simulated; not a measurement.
{"subject": "3C-SiC with N on 6.25% of the Si sites (3.0×10²¹ cm⁻³)", "series": ["Dopants on 6.25% of the Si sites of 3C-SiC (3.0×10²¹ cm⁻³)", "N on Si in 3C-SiC"], "host": {"name": "3C-SiC", "space_group": "F-43m", "conventional_vectors_ang": {"a": [4.357, 0.0, 0.0], "b": [0.0, 0.0, 4.357], "c": [0.0, -4.357, 0.0]}, "about": "Its lattice was relaxed beforehand in our DFT code, with r²SCAN.", "conduction_edge_at": "X", "valence_edge_at": "Γ"}, "cell": {"about": "One neutral dopant in a periodic cell with the undoped lattice, so the dopants form an ordered array, all of them substitutional, with no pairs, clusters or compensating defects. It doesn't show whether so much can be dissolved, or how much of it would be active in a real sample. In particular, one neutral dopant can't form a negative DX centre by taking another's electron.", "formula": "Si15C16N", "nearest_dopants_apart_ang": 7.5, "vectors_ang": [[-4.357, 4.357, 4.357], [4.357, -4.357, 4.357], [4.357, 4.357, -4.357]]}, "structure": {"method": "r²SCAN in VASP 6.6.1 (our patched build), on a k-mesh of 4×4×4, shifted off Γ, with our own optimiser. PBEsol first relaxed 6 starts with no symmetry in a cell of 64 atoms: the dopant on its site, with its neighbours moved out or in, with a bond broken in either of two ways, and shaken. r²SCAN then relaxed the lowest few there, each with the symmetry that it nearly had, and the best once more with no symmetry and a bond stretched. The lowest, and up to three others that might be lower at this concentration, were then relaxed in this cell. A form with less symmetry is taken only if it's lower by about 0.03 eV. In r²SCAN, a dopant whose valence differs from the replaced atom's began with a moment, and unless one is given lost it, or was lower without it. A hybrid's own relaxation, which wasn't run, might trap a carrier that this leaves free.", "site": "Si site, beside 4 C", "point_group": "3m", "keeps_the_site's_symmetry": false, "dopant's_move_ang": 0.33, "bonds_ang": ["C 1.606", "C 1.606", "C 1.606", "C 2.408"], "moment_bohr_magnetons": 1.0, "the_replaced_atom's_bonds_ang": ["C 1.887", "C 1.887", "C 1.887", "C 1.887"], "atoms_near_the_dopant_ang": ["N 0.000 0.000 0.000", "C -0.824 -1.106 0.824", "C -0.824 0.824 -1.106", "C 1.106 0.824 0.824", "C 1.391 -1.391 -1.391", "Si -1.987 -0.156 1.987", "Si -1.987 1.987 -0.156", "Si 0.157 1.987 1.987", "Si 0.213 -2.322 1.959", "Si 0.213 1.959 -2.322", "Si 2.322 1.959 -0.213", "Si 2.322 -0.213 1.959", "Si -1.959 -0.213 -2.322", "Si -1.959 -2.322 -0.213", "C -3.093 0.890 0.890", "C -0.890 3.093 0.890", "C -0.890 0.890 3.093", "Si 0.190 -2.372 -2.372", "Si 2.372 -0.190 -2.372", "Si 2.372 -2.372 -0.190", "C -3.090 -1.290 -1.290", "C 1.290 3.090 -1.290", "C 1.290 -1.290 3.090"], "other_forms": [{"energy_over_it_eV": 0.39, "site": "Si site, beside 4 C", "point_group": "-43m", "keeps_the_site's_symmetry": true, "dopant's_move_ang": 0.0, "bonds_ang": ["C 1.771", "C 1.771", "C 1.771", "C 1.771"]}]}, "lattice_strain": {"method": "r²SCAN in VASP 6.6.1 (our patched build): the doped cell's stress, less the undoped cell's and corrected for the plane waves' cutoff and the forces left on its atoms, over the host's stiffness. This is the strain that would free the cell, to first order, averaged over the dopant's orientations. It includes the free carriers' own effect. The bands below are at the undoped lattice, and the gap's further change is the undoped host's under this strain, in r²SCAN.", "known_error": "Against measured lattices, for 17 dopants in Si, Ge, diamond, GaAs, GaSb and two oxides, the median error in the strain over the dopants' density was 0.25 Å³, or 9%, with every sign right, which passed our check. In those oxides, Nb's in SrTiO₃ was 1% too large, and Sn's in In₂O₃ 37% too small. It has no layered host.", "mean_linear_strain_percent": -0.547, "linear_strain_over_the_dopants'_density_ang3": -1.81, "gap's_further_change_eV": -0.011}, "bands": {"method": "Each method is a self-consistent run in VASP 6.6.1 (our patched build) on the structure above, with a Gaussian smearing of 0.08 eV and no spin–orbit coupling. Our own script unfolds its orbitals by projecting them on the host's Bloch states. A doped cell's band edge is where most of the weight of the host's edge state has gone, so the dopant's own states may lie in the gap beyond it. Where the dopant splits degenerate states, an edge or valley is the mean of those that fold onto one k-point of the cell. Changes are from the same cell with no dopant, and an edge's own shift is against the mean potential at the cores of the host's atoms beyond the dopant's neighbours. A share on an atom is that of the weight within all the atoms' spheres. Carriers count as free where over half of their orbital (or 35%, if that gives a whole number of them) lies on the host's few states nearest the edge, or nearly all on its nearest dozen, and the edge itself holds some. Two filled orbitals that share one such state evenly count as one. The plane waves reach 430 eV, with the PAW files C_GW, N_GW and Si_GW. Levels are from the doped cell's valence edge, and their ranges are over the k-points that were run. The dopant's own are the states with over a quarter of their weight on it, within the energies that were looked at. For these levels, an edge that isn't well defined is taken as the undoped cell's, aligned by the potential at the cores, or, in a cell with no free carriers or partly filled band, as its lowest empty level, if that is higher.", "known_error": "Which of a dopant's carriers are bound, and its own levels, weren't checked against measurements, and one dopant in a cell can't be a mixture of charge states. Mo on 6.25% of In₂O₃'s In sites has no free electrons here in HSE06, though measured Mo-doped films have 2 to 5×10²⁰ cm⁻³. In our tests on F in ZnO and Al in Si, a cutoff of 620 eV with finer grids moved the meta-GGAs' change of gap, Fermi level and mass by at most 1%. For Al in 54 atoms of Si, a finer k-mesh moved HSE06's by 3%, 1% and under 1%. The array's shape matters. For 147 dopants in two shapes of cell, scaled to one concentration, r²SCAN's change of gap differed by a median of 0.012 eV (28% of it), and for one in ten by over 0.04 eV, or more than its own size.", "HSE06, a screened hybrid": {"k_mesh": "3×3×3, through Γ", "spin": "It was started with a moment, and the array's moments are all parallel. An edge's level is the two spins' mean.", "outcome": "It gives no free carriers.", "moment_bohr_magnetons": {"cell": 1.0, "in_the_dopant's_sphere": 0.2, "in_its_neighbours'": 0.3}, "undoped_gap_eV": 2.223, "conduction_edge": {"shift_eV": 0.277, "weight_kept_percent": 86, "on_the_dopant_percent": 2.3, "split_in_the_minority_spin_between": [{"shift_eV": 0.066, "weight_percent": 22}, {"shift_eV": 0.315, "weight_percent": 64}], "minority_spin_over_majority_eV": -0.05}, "valence_edge": {"note": "It isn't well defined, since the dopant spreads its weight over levels that lie well apart.", "split_in_the_majority_spin_between": [{"shift_eV": -0.055, "weight_percent": 61}, {"shift_eV": 0.385, "weight_percent": 22}]}, "gap_between_the_cell's_filled_and_empty_bands_at_the_k_points_run_eV": 1.112, "impurity_bands_in_the_gap": [{"spin": "minority", "range_at_its_few_k_points_eV": [0.05, 0.82], "on_the_dopant_percent": 27, "on_its_neighbours_percent": 27, "can_hold_electrons": 1}, {"spin": "majority", "range_at_its_few_k_points_eV": [0.63, 1.18], "on_the_dopant_percent": 35, "on_its_neighbours_percent": 33, "can_hold_electrons": 1}], "dopant's_own_levels": [{"shell": "p", "spin": "majority", "range_at_its_few_k_points_eV": [0.63, 1.18], "on_the_dopant_percent": 35}], "energies_looked_at_eV": [-0.9, 6.0], "notes": ["Its k-mesh is too coarse to give a wide band's mean level or filling, and may part one such band into several entries."]}, "r²SCAN, a meta-GGA": {"k_mesh": "6×6×6, shifted off Γ", "spin": "It was started with a moment, and the array's moments are all parallel. An edge's level is the two spins' mean.", "outcome": "It gives no free carriers.", "moment_bohr_magnetons": {"cell": 1.0, "in_the_dopant's_sphere": 0.2, "in_its_neighbours'": 0.29}, "undoped_gap_eV": 1.72, "conduction_edge": {"shift_eV": 0.261, "weight_kept_percent": 83, "on_the_dopant_percent": 2.6, "split_in_the_minority_spin_between": [{"shift_eV": 0.04, "weight_percent": 19}, {"shift_eV": 0.298, "weight_percent": 64}], "minority_spin_over_majority_eV": -0.045}, "valence_edge": {"note": "It isn't well defined, since the dopant spreads its weight over levels that lie well apart.", "split_in_the_minority_spin_between": [{"shift_eV": -0.959, "weight_percent": 8}, {"shift_eV": -0.022, "weight_percent": 61}, {"shift_eV": 0.753, "weight_percent": 22}]}, "gap_between_the_cell's_filled_and_empty_bands_at_the_k_points_run_eV": 0.465, "impurity_bands_in_the_gap": [{"spin": "minority", "mean_eV": 0.31, "range_eV": [-0.12, 0.75], "filled_percent": 100, "on_the_dopant_percent": 25, "on_its_neighbours_percent": 27, "can_hold_electrons": 1}, {"spin": "majority", "mean_eV": 1.05, "range_eV": [0.67, 1.3], "filled_percent": 100, "on_the_dopant_percent": 36, "on_its_neighbours_percent": 32, "can_hold_electrons": 1}], "dopant's_own_levels": [{"shell": "p", "lies": "in the gap", "spin": "majority", "mean_eV": 1.04, "range_eV": [0.77, 1.3], "filled_percent": 100, "on_the_dopant_percent": 36}], "energies_looked_at_eV": [-0.9, 5.5]}, "TASK, a meta-GGA made for band gaps": {"k_mesh": "6×6×6, shifted off Γ", "spin": "It was started with a moment, and the array's moments are all parallel. An edge's level is the two spins' mean.", "outcome": "It gives no free carriers.", "moment_bohr_magnetons": {"cell": 1.0, "in_the_dopant's_sphere": 0.24, "in_its_neighbours'": 0.29}, "undoped_gap_eV": 1.99, "conduction_edge": {"shift_eV": 0.264, "weight_kept_percent": 81, "on_the_dopant_percent": 3.0, "split_in_the_minority_spin_between": [{"shift_eV": -0.122, "weight_percent": 17}, {"shift_eV": 0.328, "weight_percent": 64}, {"shift_eV": 0.517, "weight_percent": 8}], "minority_spin_over_majority_eV": -0.06}, "valence_edge": {"note": "It isn't well defined, since the dopant spreads its weight over levels that lie well apart.", "split_in_the_minority_spin_between": [{"shift_eV": -1.022, "weight_percent": 8}, {"shift_eV": 0.002, "weight_percent": 62}, {"shift_eV": 0.824, "weight_percent": 22}]}, "gap_between_the_cell's_filled_and_empty_bands_at_the_k_points_run_eV": 0.462, "impurity_bands_in_the_gap": [{"spin": "minority", "mean_eV": 0.32, "range_eV": [-0.14, 0.82], "filled_percent": 100, "on_the_dopant_percent": 23, "on_its_neighbours_percent": 29, "can_hold_electrons": 1}, {"spin": "majority", "mean_eV": 1.14, "range_eV": [0.74, 1.41], "filled_percent": 100, "on_the_dopant_percent": 34, "on_its_neighbours_percent": 34, "can_hold_electrons": 1}], "dopant's_own_levels": [{"shell": "p", "lies": "in the gap", "spin": "majority", "mean_eV": 1.14, "range_eV": [0.86, 1.41], "filled_percent": 100, "on_the_dopant_percent": 34}], "energies_looked_at_eV": [-0.6, 5.8]}, "LAK, a meta-GGA made for gaps and bonding": {"k_mesh": "6×6×6, shifted off Γ", "spin": "It was started with a moment, and the array's moments are all parallel. An edge's level is the two spins' mean.", "outcome": "It gives no free carriers.", "moment_bohr_magnetons": {"cell": 1.0, "in_the_dopant's_sphere": 0.21, "in_its_neighbours'": 0.3}, "undoped_gap_eV": 2.134, "conduction_edge": {"shift_eV": 0.243, "weight_kept_percent": 83, "on_the_dopant_percent": 2.8, "split_in_the_minority_spin_between": [{"shift_eV": -0.066, "weight_percent": 18}, {"shift_eV": 0.303, "weight_percent": 64}, {"shift_eV": 0.49, "weight_percent": 7}], "minority_spin_over_majority_eV": -0.045}, "valence_edge": {"note": "It isn't well defined, since the dopant spreads its weight over levels that lie well apart.", "split_in_the_minority_spin_between": [{"shift_eV": -0.948, "weight_percent": 8}, {"shift_eV": -0.016, "weight_percent": 62}, {"shift_eV": 0.811, "weight_percent": 22}]}, "gap_between_the_cell's_filled_and_empty_bands_at_the_k_points_run_eV": 0.653, "impurity_bands_in_the_gap": [{"spin": "minority", "mean_eV": 0.35, "range_eV": [-0.12, 0.81], "filled_percent": 100, "on_the_dopant_percent": 26, "on_its_neighbours_percent": 27, "can_hold_electrons": 1}, {"spin": "majority", "mean_eV": 1.17, "range_eV": [0.81, 1.41], "filled_percent": 100, "on_the_dopant_percent": 36, "on_its_neighbours_percent": 34, "can_hold_electrons": 1}], "dopant's_own_levels": [{"shell": "p", "lies": "in the gap", "spin": "majority", "mean_eV": 1.17, "range_eV": [0.92, 1.41], "filled_percent": 100, "on_the_dopant_percent": 36}], "energies_looked_at_eV": [-0.6, 5.9]}, "agreement": "The methods agree on the number of free carriers."}, "run_times": ["PBEsol relaxation of a doped cell in VASP, 6 runs (64 atoms): 199 to 392 s each on 8 vCPUs (AMD EPYC).", "r²SCAN relaxation of a doped cell in VASP, 3 runs (32 to 64 atoms): 513 to 825 s each on 16 vCPUs (AMD EPYC).", "r²SCAN relaxation of a doped cell in VASP (64 atoms): 1,642 s on 32 vCPUs (AMD EPYC).", "r²SCAN relaxation of a doped cell in VASP (32 atoms): 405 s on 8 vCPUs (AMD EPYC).", "r²SCAN stress of the doped cell in VASP (32 atoms): 729 s on 16 vCPUs (AMD EPYC).", "r²SCAN stress of the undoped cell in VASP (32 atoms): 257 s on 8 vCPUs (AMD EPYC).", "r²SCAN bands of the doped cell in VASP (32 atoms): 567 s on 16 vCPUs (AMD EPYC).", "r²SCAN bands of the undoped cell in VASP (32 atoms): 164 s on 16 vCPUs (AMD EPYC).", "TASK bands of the doped cell in VASP (32 atoms): 338 s on 16 vCPUs (AMD EPYC).", "TASK bands of the undoped cell in VASP (32 atoms): 177 s on 16 vCPUs (AMD EPYC).", "LAK bands of the doped cell in VASP (32 atoms): 364 s on 16 vCPUs (AMD EPYC).", "LAK bands of the undoped cell in VASP (32 atoms): 144 s on 16 vCPUs (AMD EPYC).", "HSE06 bands of the doped cell in VASP (32 atoms): 1,236 s on 32 vCPUs (AMD EPYC).", "HSE06 bands of the undoped cell in VASP (32 atoms): 540 s on 32 vCPUs (Intel Xeon)."]}